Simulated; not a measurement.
{"step": "C2H5* → CH3* + CH2*", "face": "HfN(100)", "about": "Part of a network of reactions for the thermal atomic layer deposition of HfN on itself. The slab was cut from the crystal at rev-vdW-DF2's lattice (a = 4.529 Å), and is 6.9 Å thick, with its lowest 50% of atoms held and Hf and N outermost. In rev-vdW-DF2 it had the lowest surface energy of 6 endings with the film's own formula, of 6 low-index faces that aren't polar, each in its smallest cell. In rev-vdW-DF2's tests of this slab with Cl, CO and an adatom, a finer k-mesh than the energies' moved an energy of adsorption by up to 0.02 eV (1.1%), a wider cell (where the site was the same) by 0.01 eV (0.6%), and more held layers by 0.07 eV (3.0%), where the percentages are of those energies' mean size. Its low work function can bring the program's warning of density in the vacuum, but 7.5 Å more vacuum moved the energies of NH₃, NH₂ and Br by at most 0.001 eV (0.1% of their binding). Vibrations are taken on a rigid slab, so by the reduced mass the stretch of a bond to one of its N, other than H's, can be a quarter or more too low.", "method": "Plane-wave PAW DFT in our DFT code. rev-vdW-DF2 made the structures and vibrations, from starts that learned potentials proposed, and r²SCAN+rVV10, optB88-vdW and RPBE are single points on those structures. optB88-vdW is close kin to rev-vdW-DF2, so their agreement shows little, and RPBE has no dispersion, so it binds large fragments too weakly. A star marks what is adsorbed. Each fragment is alone in its cell on a clean face, where a film that grows is crowded and rough. Energies are electronic, with no zero-point energy unless they say so. The slab is Hf40N40, with its lowest 40 atoms held, in a cell of 1.03 nm² by 25 Å, with a dipole correction. Its k-mesh is 2×2 shifted for structures and 3×3 for energies, which are extrapolated from a Gaussian smearing of 0.2 eV. Each energy had a search for lower electronic states. rev-vdW-DF2's also tested for a magnet, and the other methods have spin only where it found one. Wavenumbers are with the slab held still, so by the reduced mass the stretch of a bond to one of its atoms is too low, by up to about half where that atom is much the lighter. Reactants and products are each at their lowest found, and apart, from runs that aren't among those timed here. Atoms count as bonded within 1.22 times the sum of their covalent radii plus 0.1 Å, and hollows of different stacking aren't told apart.", "search": "The learned potential PET-MAD began 18 scans and 40 guesses with the bonds half made, and refined the lowest, which it also tried at 24 other places. Another learned potential climbed from 32 copies of the lowest tops. DFT tried 2 of the lowest paths, and a lower one may exist. Moves between sites and conformers are taken to be faster than the step. One calculator jumped between all these structures, which is the likely cause of any warning on its trajectory's energy.", "known_errors": ["Against 15 barriers of small molecules on Ru, Rh, Ir and NiAl, derived from measurements (three are those of functionals that match molecular beams, one of them RPBE), the mean absolute error was 0.41 eV (46% of the mean size) in rev-vdW-DF2, 0.50 (55%) in r²SCAN+rVV10, 0.35 (39%) in optB88-vdW and 0.16 (18%) in RPBE. On average rev-vdW-DF2 put the 7 from the gas 0.56 eV (77%) too low, the 5 splittings on the surface 0.29 eV (31%) too low and the 3 recombinations 0.28 eV (22%) too high. In rev-vdW-DF2, 29 differences between them of over 0.2 eV (0.87 on average) were 58% off, and 86% had the right sign. So rev-vdW-DF2 missed our pass mark (0.2 eV and 25%, with differences under 50% off and 85% right in sign). RPBE met it. Trends between faces are barely tested. No measured case had a halogen, a precursor or a large ligand, or was on Mo or a silicide.", "A random 162 steps were searched again on PET-MAD alone, about three times as hard and from another seed. In rev-vdW-DF2 its top was over 0.1 eV lower (about 14% of a typical barrier) in 24, and that much higher in 11. Only 10 of the lower ones were converged saddles that lead to the products, and those were at most 0.5 eV lower.", "As a test of the program alone, VASP made r²SCAN+rVV10 single points on the same structures for 1099 steps of smaller fragments without spin. Its barriers differed from our DFT code's by a mean 0.004 eV (0.6% of their mean size), and by at most 0.03."], "outcome": "The top is a saddle that was converged on DFT's forces, with a negative curvature along its mode. DFT relaxations from its two sides gave the structures before and after it. Those could stop at 0.05 eV/Å, so either may be a shelf and no true minimum.", "top_above_the_reactants_eV": {"rev-vdW-DF2": 1.84, "r²SCAN+rVV10": 1.89, "optB88-vdW": 1.8, "RPBE": 1.97, "range": "0.17 eV, 9% of their mean size (0.09 eV without RPBE)"}, "reaction_energy_eV": {"rev-vdW-DF2": 0.42, "r²SCAN+rVV10": 0.14, "optB88-vdW": 0.29, "RPBE": 0.34, "range": "0.28 eV, 94% of their mean size (0.28 eV without RPBE)", "signs": "agree"}, "rates": {"about": "By transition-state theory, at kT/h over the highest in free energy of the top and the two sides, with no tunnelling, diffusion or count of equivalent paths. Where two fragments meet, a constant is per site, and is to be multiplied by both coverages. The adsorbate's atoms vibrate harmonically on a rigid slab, with imaginary modes and those under 50 cm⁻¹ raised to that, which understates the entropy of what is loosely bound.", "°C": [200, 300, 400], "forward": {"rev-vdW-DF2_zero_point_change_to_the_top_eV": -0.1, "rev-vdW-DF2_prefactor_over_the_top_at_300_°C_per_s": "6.3e+12", "log10_rate_constant_per_s": {"rev-vdW-DF2": [-5.8, -2.5, -0.1], "r²SCAN+rVV10": [-6.3, -2.9, -0.5], "optB88-vdW": [-5.4, -2.1, 0.1], "RPBE": [-7.2, -3.6, -1.1], "range": [1.8, 1.5, 1.2], "range_without_RPBE": [0.9, 0.8, 0.6]}}, "backward": {"rev-vdW-DF2_zero_point_change_to_the_top_eV": 0.04, "rev-vdW-DF2_prefactor_over_the_top_at_300_°C_per_s": "2.1e+12", "log10_rate_constant_per_s": {"rev-vdW-DF2": [-3.2, -0.5, 1.4], "r²SCAN+rVV10": [-6.8, -3.5, -1.2], "optB88-vdW": [-4.2, -1.3, 0.7], "RPBE": [-5.5, -2.4, -0.3], "range": [3.6, 3.0, 2.6], "range_without_RPBE": [3.6, 3.0, 2.6]}}}, "in_rev-vdW-DF2": {"apart": {"C2H5*": "C to 1 Hf", "CH2*": "C to 2 Hf", "CH3*": "C to 1 Hf"}, "along_the_path": {"before": {"eV_against_the_top_on_the_structures_mesh": -1.8, "parting_C1–C4_Å": 1.53, "bonded": "C to 1 Hf"}, "top": {"eV_against_the_top_on_the_structures_mesh": 0.0, "parting_C1–C4_Å": 2.16, "bonded": "C to 2 Hf; C to 1 Hf; H to 1 Hf"}, "after": {"eV_against_the_top_on_the_structures_mesh": -1.03, "parting_C1–C4_Å": 3.22, "bonded": "C to 2 Hf; C to 1 Hf; H to 1 Hf"}}, "at_the_top": {"bonds_to_the_slab_Å": {"C1–Hf(s)": [2.28, 2.72], "C4–Hf(s)": [2.4], "H6–Hf(s)": [2.33]}, "own_bonds_Å": {"C1–H2": 1.1, "C1–H3": 1.1, "C4–H5": 1.1, "C4–H6": 1.13, "C4–H7": 1.09}, "bader_charge_e": -0.92, "bader_charges_e": {"C1": -0.52, "H2": -0.02, "H3": -0.01, "C4": -0.33, "H5": -0.0, "H6": -0.05, "H7": 0.01}, "work_function_eV": {"clean": 2.87, "with_it": 3.1}, "d_band_centre_of_the_bonded_atoms_when_clean_eV": 1.44, "largest_move_of_a_slab_atom_Å": 0.27, "wavenumbers_cm-1": "521i 77 159 160 182 328 395 517 643 693 894 954 1147 1323 1339 1401 2642 2945 3008 3019 3076", "structure_Å": "C1 0.00 0.00 2.08; H2 -0.87 -0.33 2.66; H3 0.84 0.18 2.77; C4 -0.53 2.05 2.50; H5 0.42 2.37 2.96; H6 -0.99 2.99 2.06; H7 -1.23 1.72 3.27; Hf(s) -0.57 1.79 0.11; Hf(s) 0.38 -1.06 0.09"}}, "run_times": ["a search for a fragment's poses with the learned potential PET-MAD (87 atoms): 139 s on 16 vCPUs (AMD EPYC).", "a search for a step's saddles with the learned potential PET-MAD (87 atoms): 874 s on 16 vCPUs (Intel Xeon).", "rev-vdW-DF2 search for a saddle and its ends in our DFT code, with the learned potential PET-MAD choosing the steps (87 atoms): 2,721 s on 16 vCPUs (Intel Xeon).", "rev-vdW-DF2 relaxation of a slab in our DFT code (80 atoms): 41 s on 16 vCPUs (AMD EPYC).", "rev-vdW-DF2 single point on a slab in our DFT code, with a search for lower electronic states, 3 runs (80 to 87 atoms): 50 to 641 s each on 16 vCPUs (AMD EPYC, Intel Xeon).", "r²SCAN+rVV10 single point on a slab in our DFT code, with a search for lower electronic states, 2 runs (80 to 87 atoms): 185 to 259 s each on 16 vCPUs (AMD EPYC).", "optB88-vdW single point on a slab in our DFT code, with a search for lower electronic states, 2 runs (80 to 87 atoms): 68 to 72 s each on 16 vCPUs (AMD EPYC).", "RPBE single point on a slab in our DFT code, with a search for lower electronic states, 2 runs (80 to 87 atoms): 60 to 89 s each on 16 vCPUs (AMD EPYC).", "searches for saddles and their ends with a learned potential, and not DFT (87 atoms): 11 s on one shared H100.", "rev-vdW-DF2 force constants of an adsorbate by finite differences in our DFT code, 2 runs (87 atoms): 573 to 909 s each on 16 vCPUs (AMD EPYC, Intel Xeon)."]}